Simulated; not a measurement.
{"formula": "BaSnO3", "space_group": "Pm-3m", "property": "barrier to an ion's migration", "of": {"ion": "Ba", "charge": 2, "mechanism": "vacancy", "path": "the easiest"}, "method": {"name": "r²SCAN in a supercell, on paths from nudged elastic bands in the learned potential PET-MAD", "program": "The DFT code, with UPET 0.3.1 and ASE 3.30 for the paths", "known_error": "For doubly charged ions in crystals without moments we have compared only four barriers with measurements, which plain r²SCAN missed by 0.1 to 0.3 eV, three of them too low; the highest of those barriers is about 2.7 eV."}, "notes": ["The barrier is the least energy, above the lowest form of one isolated vacancy, at which the hops that were found join into an endless path. The energy to make the vacancy, its binding to other defects, and zero-point motion are left out.", "The supercell has 80 atoms and repeats every 11.7 Å, with the crystal's lattice held. The vacancy is made by removing Ba²⁺, against a uniform background charge, so no polaron goes with it.", "The potential's own values, the neighbours at the saddle and the size corrections come from structures that the learned potential PET-MAD relaxed and DFT didn't. The potential was trained on r²SCAN, and has no notion of charge.", "Each energy has its own size correction, for the strain between the defect and its periodic copies, which the potential finds in a cell of 320 atoms. By a sum over point charges, the charge's interaction with its copies makes the barrier too high by about 0.8 eV divided by the static permittivity, which wasn't calculated.", "Fixed settings of the search for hops, unless a run says otherwise: BFGS relaxes the defect's forms to 0.015 eV/Å or for 150 steps, whichever comes first. A band starts with 5 to 9 images between its ends, and has springs of 1 eV/Å² and the improved tangent. FIRE moves it to 0.3 eV/Å or for 25 steps, and then, with its top image climbing and looser limits for the others, to 0.04 eV/Å or for 80 steps. A band that passes a resting place is split there. A top image that hasn't settled is then moved on its own, by BFGS. A hop is given up if its ends relax to other places, if over 0.12 eV/Å is left on its top image, or if an atom jumps over 2.2 Å between images. In a larger cell BFGS relaxes each form and saddle to 0.01 eV/Å or for 110 steps, with a saddle kept from moving along its band. Any band still running 120 minutes into the search is stopped, and so is any relaxation at 180 minutes.", "Fixed settings of DFT's correction of a hop: it takes up to 10 quasi-Newton steps, which start from the potential's force constants and move no atom over 0.2 Å. They end once the next is predicted to change the energy by under 0.02 eV, or 0.06 after the last that is allowed, and that change is added. A saddle whose first forces reach 0.15 eV/Å (rms) is also tested by a step off it.", "The values leave out spin–orbit coupling.", "The remaining notes are on the crystal's structure and ground state.", "The gap of an oxide of Zn, Cd, In or tetravalent Sn in r²SCAN is often half the real one."], "caution": "Some of these results are doubtful; see the notes after them.", "structure": {"cell": {"a": 4.131}, "sites": [["Ba", "1a", 0, 0, 0], ["Sn", "1b", 0.5, 0.5, 0.5], ["O", "3c", 0, 0.5, 0.5]], "relaxed_in": "r²SCAN", "starting_structure": "a measured one from the Crystallography Open Database"}, "values": {"barrier_eV": 4.74, "path_crosses_the_crystal": "in all three directions", "hops_calculated_in_DFT": [{"between": "two Ba sites", "length_Å": 4.13, "direction": "along ⟨100⟩", "saddle_above_the_lowest_form_eV": 4.74}], "neighbours_of_the_moving_ion": {"at_the_limiting_saddle": "4 O at 2.43 Å and 4 Sn at 3.07 Å", "nearest_other_atom_there": "O at 3.61 Å", "nearest_O_there_had_they_not_moved": "2.07 Å", "nearest_O_when_it_is_on_its_lattice_site": "12 at 2.92 Å"}, "size_correction_in_the_barrier_eV": -0.14, "by_the_learned_potential_alone": {"barrier_eV": 4.79, "energies_along_the_limiting_hop_without_size_correction_eV": [0.0, 0.6, 2.19, 4.04, 4.92, 3.87, 1.99, 0.56, 0.0], "limiting_hop_bows_by_Å": 0.0}}, "ground_state": {"method": "r²SCAN", "program": "dft", "energy_above_hull_meV_per_atom": 0, "magnetic_order": "none"}, "notes_on_the_results": {"notes": ["For the vacancy and the saddle, DFT's energy is that of a structure which the potential relaxed and DFT didn't, since DFT's forces on it were already small.", "On the potential's vacancy and saddle, r²SCAN found forces of 0.07 eV/Å (rms), so small that the energy to be gained by relaxing was only estimated.", "The potential's own barrier is rough, as any over 3 eV is, since a potential learns few cells that are so squeezed.", "In the supercell the potential has 4.92 eV for the saddle that limits its own easiest path, and on the same structures, with no atom moved, a second potential, PET-OMat, has 4.89 eV.", "The search follows a limited number of forms and hops, and can miss a lower path. Of 2 candidate hops, 1 was followed to a saddle."]}, "run_times": {"this_property": ["The learned potential PET-MAD, relaxations and nudged elastic bands for a vacancy's hops (79 atoms, at least 1 path, minima and saddles relaxed again with 319 atoms): 66 s on 16 vCPUs (Intel Xeon).", "The learned potential PET-MAD, finite-difference Hessian to precondition DFT's steps, 2 runs (79 atoms): 91 s each on 4 vCPUs (AMD EPYC).", "r²SCAN single point, 2 runs (79 atoms, 1 k-point, charged cell): 1.7 min each on 4 vCPUs (Intel Xeon).", "Together these used 43 vCPU-minutes."]}}